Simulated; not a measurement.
{"formula": "LaMg2ZnP3", "space_group": "P6_3/mmc", "property": "effective masses", "method": {"name": "r²SCAN without spin–orbit coupling or phonons, as the bare bands' conductivity masses, averaged over each edge's carriers at 300 K", "program": "The DFT code and BoltzTraP2 26.3.1", "known_error": "In our tests against HSE06 with spin–orbit coupling, r²SCAN's mean masses were 8% off for the electrons of 12 semiconductors and 13% off for the holes of nine, which were mostly too light."}, "notes": ["A carrier's mass is the harmonic mean over directions.", "The distance to the next band is the least at one k-point, among the states within 0.1 eV of the edge.", "Spin–orbit coupling splits a degenerate valence top, and can make the holes' density-of-states mass lighter."], "values": {"electron_mass_mₑ": 0.51, "electron_masses_by_direction_mₑ": {"in the ab plane": 0.39, "along c": 1.5}, "electron_density_of_states_mass_mₑ": 1.4, "effective_density_of_conduction_states_at_300_K_per_cm3": 4.2e+19, "conduction_bottom_at": "M", "distance_to_the_next_conduction_band_eV": 0.0, "hole_mass_mₑ": 0.6, "hole_masses_by_direction_mₑ": {"in the ab plane": 0.41, "along c": 5.3}, "hole_density_of_states_mass_mₑ": 1.3, "effective_density_of_valence_states_at_300_K_per_cm3": 3.7e+19, "valence_top_at": "Γ", "distance_to_the_next_valence_band_eV": 0.0}, "structure": {"cell": {"a": 4.13, "c": 21.55}, "sites": [["La", "2a", 0, 0, 0], ["Mg", "4f", "1/3", "2/3", 0.6328], ["Zn", "2c", "1/3", "2/3", 0.25], ["P", "2d", "1/3", "2/3", 0.75], ["P", "4f", "1/3", "2/3", 0.0834]], "relaxed_in": "r²SCAN", "starting_structure": "a calculated one, made by putting other elements into a structure from the Materials Project or the Crystallography Open Database and relaxing it with the learned potential PET-OMat"}, "ground_state": {"method": "r²SCAN", "program": "dft", "energy_above_hull_meV_per_atom": 0, "magnetic_order": "none"}, "notes_on_the_results": {"notes": ["Two bands meet at the valence top.", "The remaining notes are on the crystal's structure and ground state.", "At its size, the gap in r²SCAN is typically 20 to 40% too narrow, by our tests, and can be under half the real one."]}, "run_times": {"this_property": ["r²SCAN single point with band energies (14 atoms, 128 k-points, bands at 28 k-points): 22 s on 4 vCPUs (AMD EPYC).", "r²SCAN single point with band energies, 5 runs (14 atoms, 128 k-points): from 10 s (bands at 85 k-points) to 23 s (bands at 320 k-points) on 16 vCPUs (AMD EPYC), summing to 78 s.", "BoltzTraP2, band interpolation and Boltzmann transport (14 atoms, 6 bands, 307 irreducible k-points): 13 s on 4 vCPUs (AMD EPYC).", "Together these used 23 vCPU-minutes."]}}